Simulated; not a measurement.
{"formula": "Rb2ReO4", "space_group": "C2/m", "property": "electric field gradients and quadrupole couplings", "method": {"name": "r²SCAN", "program": "dft", "known_error": "In our tests on 74 crystals, none a known magnet or with a U, 83 quadrupole couplings lay typically 10% from the measured ones, but small ones can be far off, and in four salts with nearly degenerate d orbitals Fe's Mössbauer splittings were mostly 1.6 to 3 times too large."}, "notes": ["The gradients are for atoms at rest. Vzz is the tensor's principal value of largest size. A coupling is the size of eQVzz/h, for the isotope's tabulated quadrupole moment Q (Stone, IAEA, INDC(NDS)-0833, 2021). A site's number counts its element's sites in the structure's order. The gradients are calculated with harder PAW data than usual, which can change the gradients at elements other than Re by about a tenth.", "Spin–orbit coupling is left out, which can move the gradients at and beside Re. In our tests it moved some heavy elements' by next to nothing, and Bi's in Bi₂Se₃ by over half.", "The gradients are those of the magnetic state, whose order, uneven filling of the orbitals or slight distortion can give a site a gradient or an asymmetry that the structure's symmetry forbids. Where it makes a site's atoms differ, the largest is given. An NQR line leaves out the hyperfine field of that order, which would split it.", "The remaining notes are on the crystal's structure and ground state.", "r²SCAN can choose the wrong magnetic order, or give one to a crystal that really has none."], "caution": "Some of these results are doubtful; see the notes after them.", "values": {"sites": {"Rb1": {"Vzz_1e21_V_per_m2": 2.83, "asymmetry": 0.48, "isotope": "87Rb", "quadrupole_coupling_size_MHz": 9.14, "highest_NQR_line_MHz": 4.74}, "Rb2": {"Vzz_1e21_V_per_m2": -3.68, "asymmetry": 0.9, "isotope": "87Rb", "quadrupole_coupling_size_MHz": 11.9, "highest_NQR_line_MHz": 6.7}, "Re": {"Vzz_1e21_V_per_m2": 12.1, "asymmetry": 0.72, "Vzz_axis": "at 61° to its shortest bond (to O)", "isotope": "187Re", "quadrupole_coupling_size_MHz": 569, "highest_NQR_line_MHz": 158}, "O1": {"Vzz_1e21_V_per_m2": 4.31, "asymmetry": 0.97, "isotope": "17O", "quadrupole_coupling_size_MHz": 2.67, "highest_NQR_line_MHz": 0.708}, "O2": {"Vzz_1e21_V_per_m2": -4.45, "asymmetry": 0.9, "isotope": "17O", "quadrupole_coupling_size_MHz": 2.76, "highest_NQR_line_MHz": 0.741}, "O3": {"Vzz_1e21_V_per_m2": 4.29, "asymmetry": 0.64, "isotope": "17O", "quadrupole_coupling_size_MHz": 2.65, "highest_NQR_line_MHz": 0.745}}}, "structure": {"cell": {"a": 13.171, "b": 6.303, "c": 7.742, "beta": 117.4}, "sites": [["Rb", "4i", 0.013, 0, 0.2394], ["Rb", "4i", 0.3446, 0, 0.2533], ["Re", "4i", 0.3244, 0, 0.7729], ["O", "4i", 0.1717, 0, 0.6493], ["O", "4i", 0.4176, 0, 0.6635], ["O", "8j", 0.1456, 0.2533, 0.1023]], "relaxed_in": "r²SCAN", "starting_structure": "a calculated one, made by putting other elements into a structure from the Materials Project or the Crystallography Open Database and relaxing it with the learned potential PET-OMat"}, "ground_state": {"method": "r²SCAN", "program": "dft", "energy_above_hull_meV_per_atom": 23, "magnetic_order": "antiferromagnetic"}, "notes_on_the_results": {"notes": ["By Löwdin's projections, Re's d orbitals hold 4.77 electrons, and dxy + dx²−y² − (dxz + dyz)/2 − dz² is −0.37, with z along the axis of Vzz. These counts move charge from anions to cations, so they compare only between sites with like neighbours, and to about 0.03 electron. A positive imbalance makes Vzz more positive, but uneven p orbitals, which aren't counted, often outweigh it.", "Where the asymmetry is near 1, Vzz's sign and axis say little.", "The remaining notes are on the crystal's structure and ground state.", "Where a spin is spread over several atoms, as here, the gap in r²SCAN was typically about half of HSE06's in our tests."]}, "run_times": {"this_property": ["r²SCAN single point with electric field gradients (28 atoms, 72 k-points, spin-polarised, 800 eV cutoff): 1.8 min on 16 vCPUs (Intel Xeon).", "r²SCAN single point (28 atoms, 72 k-points, spin-polarised): 58 s on 16 vCPUs (Intel Xeon).", "Together these used 44 vCPU-minutes."]}}